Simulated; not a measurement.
{"formula": "Y2ZnPtO6", "space_group": "P2_1/c", "property": "electric field gradients and quadrupole couplings", "method": {"name": "r²SCAN", "program": "dft", "known_error": "In our tests on 74 crystals, 83 quadrupole couplings of various elements lay typically 10% from the measured ones, and within 25% four times in five, though small ones can be far off."}, "notes": ["The gradients are for atoms at rest. Vzz is the tensor's principal value of largest size. A coupling is the size of eQVzz/h, for the isotope's tabulated quadrupole moment Q (Stone, IAEA, INDC(NDS)-0833, 2021). A site's number counts its element's sites in the structure's order.", "Spin–orbit coupling is left out, which can move the gradients at and beside Pt. In our tests it moved some heavy elements' by next to nothing, and Bi's in Bi₂Se₃ by over half.", "The remaining notes are on the crystal's structure and ground state.", "The gap of an oxide of Zn, Cd, In or tetravalent Sn in r²SCAN is often half the real one."], "caution": "Some of these results are doubtful; see the notes after them.", "structure": {"cell": {"a": 5.311, "b": 5.719, "c": 9.277, "beta": 124.66}, "sites": [["Y", "4e", 0.273, 0.0772, 0.7495], ["Zn", "2a", 0, 0, 0], ["Pt", "2d", 0.5, 0, 0.5], ["O", "4e", 0.1281, 0.0485, 0.2529], ["O", "4e", 0.2481, 0.6895, 0.0599], ["O", "4e", 0.3823, 0.1968, 0.0618]], "relaxed_in": "r²SCAN", "starting_structure": "a guess, made by putting other elements into another crystal's structure, and relaxing or resizing it with learned potentials"}, "values": {"sites": {"Y": {"Vzz_1e21_V_per_m2": -8.68, "asymmetry": 0.48}, "Zn": {"Vzz_1e21_V_per_m2": -1.63, "asymmetry": 0.83, "Vzz_axis": "towards a neighbouring O", "isotope": "67Zn", "quadrupole_coupling_size_MHz": 4.81, "highest_NQR_line_MHz": 1.31}, "Pt": {"Vzz_1e21_V_per_m2": null}, "O1": {"Vzz_1e21_V_per_m2": 11.8, "asymmetry": 0.2, "isotope": "17O", "quadrupole_coupling_size_MHz": 7.3, "highest_NQR_line_MHz": 2.17}, "O2": {"Vzz_1e21_V_per_m2": 12.0, "asymmetry": 0.1, "isotope": "17O", "quadrupole_coupling_size_MHz": 7.42, "highest_NQR_line_MHz": 2.22}, "O3": {"Vzz_1e21_V_per_m2": 12.2, "asymmetry": 0.12, "isotope": "17O", "quadrupole_coupling_size_MHz": 7.57, "highest_NQR_line_MHz": 2.26}}}, "ground_state": {"method": "r²SCAN", "program": "dft", "energy_above_hull_meV_per_atom": 43, "magnetic_order": "none"}, "notes_on_the_results": {"notes": ["In 10²¹ V/m², Vzz comes out as −3.2 (asymmetry 0.97) at Pt. That isn't given as a value, since it's what is left of large parts that cancel, on which our codes have disagreed.", "Where the asymmetry is near 1, Vzz's sign and axis say little."]}, "run_times": {"this_property": ["r²SCAN single point with electric field gradients (20 atoms, 168 k-points): 11 s on 16 vCPUs (AMD EPYC)."]}}